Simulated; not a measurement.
{"formula": "GaAl7N8", "space_group": "Cm", "property": "phonon-limited carrier mobility", "of": {"carriers": "holes"}, "method": {"name": "Iterated Boltzmann equation with all phonons and electron–phonon matrix elements in PBEsol at the structure given, dipoles and quadrupoles included, on bands that our own script fitted to HSE06's, with spin–orbit coupling in the bands but not in the permittivities", "program": "ABINIT 10.8.3, and our DFT code for HSE06's bands", "known_error": "It leaves out defects, dopants and two-phonon scattering, and in our tests on ten mobilities it gave 0.7 to 3.2 times the measured value, and typically 1.7 times."}, "notes": ["The mobility is the ordered model's. Order can split the bands' edges, and scattering by disorder is left out, so the disordered alloy's may be several times lower.", "The conductivity mass is the harmonic mean over three axes.", "The permittivities are PBEsol's, with its gap widened by 1.42 eV, as much as HSE06 widens it between PBEsol's edges. 1/ε∞ − 1/ε₀, together with the polar phonons' energy, sets how strongly those of long wavelength scatter. The polar phonons that scatter most may lie below the highest. At shorter wavelengths the scattering keeps more of PBEsol's own screening.", "Values without an axis are means over directions.", "The acoustic phonons' share is that of the resistivity's mean over directions, on the coarser mesh of wavevectors.", "The remaining notes are on the crystal's structure and ground state.", "The gap in r²SCAN is typically 20 to 30% too narrow, by our tests."], "structure": {"cell": {"a": 10.018, "b": 6.231, "c": 7.364, "beta": 132.88}, "sites": [["Ga", "2a", 0, 0, 0], ["Al", "2a", 0.0854, 0, 0.6667], ["Al", "2a", 0.5012, 0, 0.0005], ["Al", "2a", 0.5827, 0, 0.666], ["Al", "4b", 0.2511, 0.2502, 0.5007], ["Al", "4b", 0.3348, 0.2494, 0.1681], ["N", "2a", 0.3109, 0, 0.0007], ["N", "2a", 0.3929, 0, 0.6667], ["N", "2a", 0.8053, 0, 1], ["N", "2a", 0.8928, 0, 0.6602], ["N", "4b", 0.0613, 0.2506, 0.5007], ["N", "4b", 0.1471, 0.2547, 0.1709]], "relaxed_in": "r²SCAN", "starting_structure": "an ordered model of a disordered alloy, made by putting other elements into a structure from the Materials Project or the Crystallography Open Database and relaxing it with the learned potential PET-OMat"}, "values": {"drift_mobility_300K_cm2_per_V_s": 72, "principal_drift_mobility_300K_cm2_per_V_s": [29, 29, 160], "weighted_mobility_300K_cm2_per_V_s": 150, "diffusion_coefficient_300K_cm2_per_s": 1.9, "momentum_relaxation_time_300K_fs": 42, "acoustic_branches_share_of_resistance_to_nearest_5_percent": 40, "conductivity_mass_300K_in_electron_masses": 1.0, "principal_conductivity_mass_300K_in_electron_masses": [0.43, 3.2, 3.3], "density_of_states_mass_of_all_valleys_300K_in_electron_masses": 1.6, "effective_density_of_states_300K_1e19_per_cm3": 5.3, "modelled_seebeck_coefficient_at_1e18_per_cm3_300K_microvolt_per_K": 510, "modelled_highest_power_factor_300K_microwatt_per_cm_K2": 18, "electronic_permittivity": 4.2, "static_permittivity": 8.2, "highest_phonon_energy_meV": 112}, "ground_state": {"method": "r²SCAN", "program": "our DFT code", "energy_above_hull_meV_per_atom": 3, "magnetic_order": "none"}, "notes_on_the_results": {"notes": ["The holes lie in one valley at Γ.", "The Seebeck coefficient and the power factor are from a model with these carriers alone, in which the conductivity is a power of the energy, fitted to the Boltzmann equation's solution. The power factor is the highest within the doping that the model covers, at about 7 × 10¹⁹ per cm³. The model leaves out scattering by dopants, screening by their carriers, and phonon drag. In our tests on 19 samples of seven crystals, within the doping that it covers, the model gave 0.3 to 1.4 times the measured Seebeck coefficients, and typically 0.8 times. It gave 1.2 to 6 times four measured power factors. Whether a crystal with so wide a gap can be doped that far isn't calculated. With a third as many wavevectors the power factor is 8% higher.", "With PBEsol's own bands (conductivity mass 1.1 mₑ) and electronic permittivity (4.7), the mobility would be about the same. With a third as many wavevectors for the carriers, the mobility is 7% higher. That is for the mean. The coarser mesh gives principal values of 30, 31 and 170."]}, "run_times": {"this_property": ["ABINIT, PBEsol search for band valleys with its ground state (16 atoms, bands with spin–orbit coupling): 46 min on 32 vCPUs (AMD EPYC).", "ABINIT, PBEsol DFPT electron–phonon coupling with its ground state and iterative Boltzmann mobilities (16 atoms, 3×3×3 q-mesh, k-meshes up to 20×20×14 near the band edge, bands with spin–orbit coupling): 20 h on 60 vCPUs (AMD EPYC)."]}}